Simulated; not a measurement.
{"formula": "CuZnF5", "space_group": "P2_1/c", "property": "effective masses", "method": {"name": "r²SCAN without spin–orbit coupling or phonons, as the bare bands' conductivity masses, averaged over each edge's carriers at 300 K", "program": "The DFT code and BoltzTraP2 26.3.1"}, "notes": ["A carrier's mass is the harmonic mean over directions.", "The distance to the next band is the least at one k-point, among the states within 0.1 eV of the edge.", "The moments are held in their order, which a real crystal may have lost at 300 K. Another order, even of nearly the same energy, can halve or double a heavy mass.", "Values are capped at 50 mₑ. A heavier mass is only rough, and the interpolation's noise can make it far too light.", "Coordinates of k are in the reciprocal axes of the conventional cell.", "The remaining notes are on the crystal's structure and ground state.", "r²SCAN can choose the wrong magnetic order, or give one to a crystal that really has none."], "caution": "Some of these results are doubtful; see the notes after them.", "structure": {"cell": {"a": 5.01, "b": 9.583, "c": 7.162, "beta": 110.31}, "sites": [["Cu", "4e", 0.089, 0.2446, 0.4035], ["Zn", "4e", 0.4827, 0.0088, 0.7409], ["F", "4e", 0.1327, 0.5873, 0.2008], ["F", "4e", 0.1133, 0.1935, 0.6612], ["F", "4e", 0.2391, 0.6491, 0.6446], ["F", "4e", 0.3327, 0.1044, 0.01], ["F", "4e", 0.4032, 0.1187, 0.4522]], "relaxed_in": "r²SCAN", "starting_structure": "a calculated one from the Materials Project"}, "values": {"electron_mass_mₑ": 5.3, "electron_masses_by_direction_mₑ": {"at 5° from c": 2.2, "along b": 14, "at 5° from the normal to the bc plane": 28}, "electron_density_of_states_mass_mₑ": 8.4, "effective_density_of_conduction_states_at_300_K_per_cm3": 6.1e+20, "conduction_bottom_at": "zone-boundary point k = (0, 0, 0.5)", "distance_to_the_next_conduction_band_of_its_spin_eV": 0.0, "hole_mass_mₑ": 7.7, "hole_masses_by_direction_mₑ": {"along a": 4.4, "along b": 6.5, "normal to the ab plane": "over 50"}, "hole_density_of_states_mass_mₑ": 9.9, "effective_density_of_valence_states_at_300_K_per_cm3": 7.8e+20, "valence_top_at": "Γ", "distance_to_the_next_valence_band_of_its_spin_eV": 0.0}, "ground_state": {"method": "r²SCAN", "program": "dft", "energy_above_hull_meV_per_atom": 42, "magnetic_order": "antiferromagnetic"}, "notes_on_the_results": {"notes": ["The valence band comes within 0.02 eV of its top at the zone-boundary point k = (0, 0, 0.5) too.", "Holes, whose edge lies at Γ: 4.36 mₑ along a, 6.51 along b and 210 normal to the ab plane, with a harmonic mean of 7.73. Their band comes within 0.02 eV of that edge at the zone-boundary point k = (0, 0, 0.5), where the gap counts as direct. Their density-of-states mass, with all bands and valleys, is 9.86 mₑ. At the edge's own wavevector, the next band of its spin lies 0.17 eV lower. Among the states within 0.1 eV of the edge, that vertical distance falls to zero.", "The gap of these bands, 1.45 eV, is well under HSE06's, 3.43, but HSE06 can overstate the gaps of such compounds, so either may be the nearer.", "The remaining notes are on the crystal's structure and ground state.", "Without a U, the gap in r²SCAN of a compound with moments on an open d shell can be several times too narrow."], "on_the_method": {"known_error": "We have no test on magnets or on bands as narrow as its electrons' and holes', whose masses depend strongly on the functional, and whose real carriers often hop as small polarons."}}, "run_times": {"this_property": ["r²SCAN single point with band energies, 9 runs (28 atoms, 144 k-points, spin-polarised): from 42 s (bands at 2 k-points) to 2.0 min (bands at 160 k-points) on 16 vCPUs (AMD EPYC), summing to 15 min.", "BoltzTraP2, band interpolation and Boltzmann transport (28 atoms, 18 bands, 511 irreducible k-points): 10 s on 4 vCPUs (Intel Xeon).", "Together these used 3.9 vCPU-hours."]}}